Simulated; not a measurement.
{"material": "amorphous C₆₅B₃₅ at 2.583 g/cm³", "nominal_atomic_percent": {"B": 35.0, "C": 65.0}, "how_its_cells_were_made": "Learned potentials (NEPs) cooled 6 melts of about 100 atoms (starting temperature 3700 to 3900 K) at 8 to 130 K/ps, at the stated density. Of several coolings of each, the amorphous one of lowest energy was annealed by the learned potential PET-MAD. The amorphous ones were 4 from NEP89. VASP, in r²SCAN+rVV10 without spin, then relaxed each glass's atoms at 0 K. Springs hindered gas molecules from forming while it was hot. The density is an input. So fast a quench leaves far more dangling bonds than a real film has, and the composition may really crystallise or unmix.", "cells": 4, "density": {"method": "It's an input.", "g_per_cm3": 2.58}, "pressure": {"method": "The static pressure at that density, in r²SCAN+rVV10 by our DFT code.", "known_error": "It was within 1.5 GPa of VASP's in 19 films. It depends on the quench, and isn't a prediction of a deposited film's stress.", "gpa": 3.2}, "thermal_conductivity": {"method": "Calculated by the harmonic theory of Allen and Feldman, in r²SCAN+rVV10 without spin, by our plane-wave PAW DFT code. That relaxed each cell's atoms again at its volume, to 0.003 eV/Å, and found its force constants by perturbation theory, at 500 eV and the k-point (¼, ¼, ¼). They were interpolated to 4×4×4 wavevectors, with the long-ranged forces of the Born charges. Those forces are left out in cells 1, 2 and 4, where the filled and empty levels at that k-point, which may be a defect's, lie within 0.5 eV, and the levels there are smeared by 0.05 eV. A mode's diffusivity sums its couplings to the others by the heat flux, and we gave that sum's delta function a Gaussian's standard deviation of 2.4 to 2.6 meV, which is four spacings of the lower half of the modes. The modes have Bose–Einstein statistics, and the structure is frozen at every temperature. Anharmonicity, the long free paths of sound waves, any electrons' heat and a film's interfaces are left out.", "known_error": "It failed its check, and can read far too low. For 17 films of silicon nitride, silicon and carbon at room temperature, it gave a median 0.7 of the measured value, and 0.4 to 1.0 for eight in ten. It told them apart no better than one constant does. Hydrogenated silicon came out at a third of the measured value, and a bulk diamond-like carbon at under a tenth. Three carbon films read 0.8 to 1.5 at room temperature, and 0.4 to 0.9 at 100 K.", "numerical_tests": "In tests on ten networks' cells, more k-points moved the value at 300 K by 1% or less, and the Born charges' forces by up to 3%. Twice the atoms raised silicon's by 11%. VASP's force constants, with our own sum, agreed within about 1% in one cell.", "cautions": ["Some of these results are doubtful; see the notes after them."], "at_300_k_w_per_m_k": 1.95, "its_standard_error_over_the_cells": 0.03, "by_cell_at_300_k_w_per_m_k": {"1": 1.91, "2": 2.01, "3": 1.96, "4": 1.9}, "thermal_diffusivity_at_300_k_mm2_per_s": 0.861, "by_temperature_w_per_m_k": {"100 K": 0.469, "150 K": 0.88, "200 K": 1.29, "250 K": 1.65, "300 K": 1.95, "400 K": 2.38, "500 K": 2.66, "600 K": 2.84}, "notes_on_the_results": {"cautions": ["In cell 2, halving or doubling the Gaussian changes the value at 300 K by 11%.", "In every cell, halving or doubling the Gaussian changes the value at 100 K by 26 to 32%."]}}, "minimum_thermal_conductivity": {"method": "Cahill and Pohl's formula, for comparison, with the speeds of sound from Voigt's averages of VASP's r²SCAN+rVV10 elastic constants. For those a learned potential proposed how the ions follow a strain.", "known_error": "For 17 films, the value at 300 K was a median 0.75 of the measured one, and 0.55 to 1.5 for eight in ten. It told them apart no better than one constant does.", "longitudinal_and_transverse_speeds_km_per_s": [13.3, 7.7], "at_300_k_w_per_m_k": 1.9, "at_high_temperature_w_per_m_k": 4.2}, "thermodynamics": {"method": "Our harmonic sums over the same r²SCAN+rVV10 modes of our DFT code, at constant volume.", "known_error": "They weren't checked against measurements. They leave out anharmonicity, expansion, the glass transition and the configurational entropy.", "heat_capacity_j_per_g_k": {"100 K": 0.121, "150 K": 0.29, "200 K": 0.488, "250 K": 0.688, "300 K": 0.876, "400 K": 1.19, "500 K": 1.42, "600 K": 1.59}, "vibrational_entropy_at_300_k_j_per_k_and_mole_of_atoms": 5.88, "zero_point_energy_mev_per_atom": 146.0}, "vibrations": {"method": "Our sums over the same harmonic r²SCAN+rVV10 modes and Allen–Feldman diffusivities of our DFT code, with the cells pooled. A participation ratio is 1 where all atoms share a mode's energy equally.", "known_error": "They weren't checked against measurements. In four cells of various glasses, VASP's wavenumbers agreed within about 5 cm⁻¹ (root mean square). So small a cell describes the lowest band poorly, and overstates a localised mode's participation ratio.", "columns": ["per cent of the modes", "their mean diffusivity in mm²/s", "per cent of the conductivity at 300 K", "their mean participation ratio at Γ", "per cent of the infrared intensity at Γ, by the Born charges of cell 3"], "by_wavenumber_per_cm": {"0 to 100": [0.2, 6.861, 3.4, null, 0.0], "100 to 200": [2.1, 2.118, 12.4, 0.38, 1.2], "200 to 300": [5.1, 1.185, 15.4, 0.46, 2.4], "300 to 400": [7.2, 0.955, 15.6, 0.47, 3.0], "400 to 500": [9.1, 0.831, 14.9, 0.48, 4.5], "500 to 600": [10.2, 0.805, 13.5, 0.51, 6.8], "600 to 700": [10.5, 0.735, 10.4, 0.52, 5.9], "700 to 800": [9.5, 0.652, 6.7, 0.5, 4.7], "800 to 900": [8.1, 0.561, 3.8, 0.43, 5.8], "900 to 1000": [7.9, 0.418, 2.1, 0.38, 9.6], "1000 to 1100": [8.4, 0.254, 1.0, 0.35, 13.4], "1100 to 1200": [8.1, 0.155, 0.5, 0.26, 14.7], "1200 to 1300": [6.3, 0.082, 0.1, 0.16, 9.2], "1300 to 1400": [3.7, 0.037, 0.0, 0.09, 8.3], "1400 to 1500": [2.2, 0.025, 0.0, 0.06, 8.4], "1500 to 1600": [0.9, 0.007, 0.0, 0.03, 1.3], "1600 to 1700": [0.2, 0.0, 0.0, 0.02, 0.4]}}, "notes_on_the_results": {"remarks": ["2 of the 6 melts ended with crystallites or stacked layers, and are left out."]}, "run_times": ["r²SCAN+rVV10 relaxation, perturbation theory and Allen–Feldman sums in our DFT code, 3 runs (97 to 102 atoms): 214 to 292 s each on 16 vCPUs (AMD EPYC).", "r²SCAN+rVV10 relaxation, perturbation theory with a field and Allen–Feldman sums in our DFT code (102 atoms): 472 s on 16 vCPUs (AMD EPYC)."]}